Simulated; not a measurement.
{"formula": "Ti2NbBi", "space_group": "P4/mmm", "property": "electric field gradients and quadrupole couplings", "method": {"name": "r²SCAN", "program": "dft", "known_error": "In our tests on 74 crystals, 83 quadrupole couplings of various elements lay typically 10% from the measured ones, and within 25% four times in five, though small ones can be far off."}, "notes": ["The gradients are for atoms at rest. Vzz is the tensor's principal value of largest size. A coupling is the size of eQVzz/h, for the isotope's tabulated quadrupole moment Q (Stone, IAEA, INDC(NDS)-0833, 2021, and for Bi arXiv:2503.19488). The gradients are calculated with harder PAW data than usual, which can change the gradients at elements other than Bi by about a tenth.", "Spin–orbit coupling is left out, which can move the gradients at and beside Bi. In our tests it moved some heavy elements' by next to nothing, and Bi's in Bi₂Se₃ by over half."], "caution": "Some of these results are doubtful; see the notes after them.", "values": {"sites": {"Ti": {"Vzz_1e21_V_per_m2": -7.42, "asymmetry": 0.14, "isotope": "49Ti", "quadrupole_coupling_size_MHz": 44.3, "highest_NQR_line_MHz": 9.48}, "Nb": {"Vzz_1e21_V_per_m2": -11.6, "asymmetry": 0.0, "isotope": "93Nb", "quadrupole_coupling_size_MHz": 89.9, "highest_NQR_line_MHz": 15.0}, "Bi": {"Vzz_1e21_V_per_m2": -13.7, "asymmetry": 0.0, "Vzz_axis": "along c", "isotope": "209Bi", "quadrupole_coupling_size_MHz": 140, "highest_NQR_line_MHz": 23.4}}}, "structure": {"cell": {"a": 4.462, "c": 3.743}, "sites": [["Ti", "2e", 0, 0.5, 0.5], ["Nb", "1a", 0, 0, 0], ["Bi", "1c", 0.5, 0.5, 0]], "relaxed_in": "r²SCAN", "starting_structure": "a calculated one from the Alexandria database"}, "ground_state": {"method": "r²SCAN", "program": "dft", "energy_above_hull_meV_per_atom": 55, "magnetic_order": "none"}, "notes_on_the_results": {"notes": ["By Löwdin's projections, Bi's p orbital along the axis of Vzz holds 1.26 electrons, and the two across it 1.24 each on average. These counts move charge from anions to cations, so they compare only between sites with like neighbours, and to about 0.03 electron. In our tests an imbalance of under 0.2 electron followed the gradient poorly.", "At Ti and Nb, a coarser mesh of k-points may change the gradient by up to a quarter, or by 0.04 × 10²¹ V/m² where it is small.", "The remaining notes are on the crystal's structure and ground state.", "Another structure of this formula, one from OQMD in space group P4/mmm too but with its atoms arranged differently, lies 36 meV per atom below the crystal."]}, "run_times": {"this_property": ["r²SCAN single point with electric field gradients (4 atoms, 13,500 k-points, 800 eV cutoff): 46 s on 16 vCPUs (Intel Xeon).", "r²SCAN single point with electric field gradients (4 atoms, 5,070 k-points, 800 eV cutoff): 69 s on 4 vCPUs (Intel Xeon).", "r²SCAN single point (4 atoms, 2,816 k-points): 31 s on 4 vCPUs (Intel Xeon).", "Together these used 19 vCPU-minutes."]}}